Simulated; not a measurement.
{"formula": "K4BaH6", "space_group": "Cmcm", "property": "relaxed structure and formation energy", "method": {"name": "r²SCAN", "program": "dft", "known_error": "On compounds other than oxides and halides in our tests, it missed measured formation enthalpies by 0.06 eV per atom and volumes by 1.6% on average. Its competing phases and elements may have used any of our builds. Put on one zero, their energies agreed within 0.13 meV per atom in nine of ten, but about one magnetic run in fifty ended in another state."}, "notes": ["A learned potential took the relaxation's first steps, and DFT finished it. No distortion of lower symmetry was looked for, except any that an order of spins or orbitals brings, so the crystal may be unstable against one.", "The hull is built from a list of measured and predicted phases of these elements, in the same method. Most of those were relaxed by a learned potential and then loosely by DFT, which in a few left the potential's cell as it was.", "The formation energy leaves out zero-point energy, which matters with so much hydrogen.", "A label such as K1 counts that element's sites, in the structure's order.", "The formation energy is relative to bcc K, bcc Ba and H₂ molecules.", "Our list of phases has no other structure of this formula, so none was compared.", "The gap in r²SCAN is typically 20 to 30% too narrow, by our tests."], "values": {"formation_energy_eV_per_atom": -0.346, "energy_above_hull_meV_per_atom": 40, "cohesive_energy_eV_per_atom": 2.11, "band_gap_eV": 3.23, "gap_is_direct": false, "least_direct_gap_eV": 3.27, "density_g_per_cm3": 2.05, "volume_Å3_per_atom": 22.09, "magnetic_order": "none", "dimensions_of_bonding": 3, "is_polar": false, "nearest_neighbours_Å": {"K–H": 2.6, "Ba–H": 2.61}, "neighbours": {"K1 and K2": "6 H at 2.60 to 2.96 Å [KH₆ octahedron, uneven bonds, angles 80 to 101°]", "Ba": "8 H (2 at 2.61, 4 at 2.79 and 2 at 3.15 Å)", "H1": "6 K (4 at 2.81 and 2 at 2.83 Å)", "H2": "2 K at 2.60 Å and 2 Ba at 2.61 Å", "H3": "5 K (2 at 2.78, 2 at 2.80 and 1 at 2.96 Å) and 1 Ba at 3.15 Å", "H4": "3 K (1 at 2.63 and 2 at 2.89 Å) and 2 Ba at 2.79 Å"}, "shortest_distances_of_other_pairs_Å": {"K–K": 3.89, "Ba–Ba": 3.92, "K–Ba": 4.0}, "lowest_mixture_of_other_formulas": [{"formula": "KH", "space_group": "Fm-3m", "share_of_atoms": 0.727, "formation_energy_eV_per_atom": -0.292, "structure_is_from": "the Materials Project"}, {"formula": "BaH2", "space_group": "Pnma", "share_of_atoms": 0.273, "formation_energy_eV_per_atom": -0.637, "structure_is_from": "the Materials Project"}], "energy_above_that_mixture_meV_per_atom": 40}, "structure": {"cell": {"a": 3.921, "b": 13.146, "c": 18.858}, "sites": [["K", "8f", 0, 0.0903, 0.1365], ["K", "8f", 0, 0.361, 0.0442], ["Ba", "4c", 0, 0.8336, 0.25], ["H", "4a", 0, 0, 0], ["H", "4c", 0, 0.2022, 0.25], ["H", "8f", 0, 0.2672, 0.5987], ["H", "8f", 0, 0.4376, 0.1732]], "relaxed_in": "r²SCAN", "before_relaxation": {"source": "a calculated one from the Alexandria database", "space_group": "Cmcm", "cell": {"a": 3.916, "b": 13.115, "c": 18.699}, "sites": [["K", "8f", 0, 0.0912, 0.1365], ["K", "8f", 0, 0.3612, 0.0444], ["Ba", "4c", 0, 0.8336, 0.25], ["H", "4a", 0, 0, 0], ["H", "4c", 0, 0.2021, 0.25], ["H", "8f", 0, 0.2663, 0.5995], ["H", "8f", 0, 0.4385, 0.1736]]}}, "notes_on_the_results": {"notes": ["Through its 8 H, Ba shares faces with 2 Ba. That count leaves out K.", "The relaxed crystal is itself among the listed phases, one from Alexandria.", "No moments survive from a start with parallel spins.", "The band gap is indirect, from the zone-boundary point k = (0.5, 0.5, 0) to Γ. The least direct gap lies at Γ. Here k is in the reciprocal axes of the conventional cell."]}, "run_times": {"relaxation_and_ground_state": ["The learned potential PET-MAD, first guess at the structure, which DFT may not use (22 atoms): 13 s on 4 vCPUs (AMD EPYC).", "r²SCAN single point (22 atoms, 24 k-points, spin-polarised): 17 s on 4 vCPUs (Intel Xeon).", "r²SCAN relaxation, 2 runs (22 atoms): 5 s (24 k-points, 5 steps) and 10 s (80 k-points, 2 steps) on 16 vCPUs.", "r²SCAN single point with band energies, 2 runs (22 atoms, 24 k-points): 10 s (bands at 41 k-points) and 17 s (bands at 82 k-points) on 16 vCPUs (Intel Xeon).", "Together these used 13 vCPU-minutes."]}}